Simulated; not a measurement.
{"formula": "CuCl", "space_group": "F-43m", "property": "the optical frequencies, with the atoms that move in each", "method": {"name": "lattice dynamics at Γ, starting from the crystal as relaxed in optB86b-vdW", "program": "VASP 6.6.1", "run_in": "optB86b-vdW", "as_run": ["VASP calculated the vibrations at Γ from displacements in optB86b-vdW, for the relaxed crystal."], "in_general": "The harmonic frequencies at the zone centre of the primitive cell are calculated in the ground state's own method and magnetic order, for a metal or an insulator. They leave out the longitudinal shift, anharmonicity and the rest of the zone, so they can't show that a crystal is stable. Against 15 or more crystals' measurements, r²SCAN's and HSE06's highest frequency was typically 2 or 3% off, more if soft. Our DFT code gives the force constants, or VASP the forces on displaced atoms, from which our own scripts take them. The scripts impose the crystal's symmetry and the acoustic sum rule, and find the modes."}, "notes": ["VASP calculated the vibrations at Γ from displacements in optB86b-vdW, for the relaxed crystal."], "values": {"lowest_optical_vibration_at_Γ_in_cm⁻¹": 151, "highest_vibration_at_Γ_without_the_longitudinal_shift_in_cm⁻¹": 151}, "structure": {"cell": {"a": 5.368}, "sites": [["Cu", "4a", 0, 0, 0], ["Cl", "4c", 0.25, 0.25, 0.25]], "relaxed_in": "optB86b-vdW", "starting_structure": "a measured one from the Crystallography Open Database"}, "notes_on_the_results": {"notes": ["Optical vibrations at Γ in cm⁻¹: 151 (×3). Its kinetic energy is 64% Cl and 36% Cu. In a polar crystal these are the transverse frequencies.", "Each element's frequency in cm⁻¹, if one of its atoms moved in every primitive cell, all in step, with the other atoms held, as a root mean square over sites and directions: Cu 91 and Cl 121. That leaves out the forces between an atom and its own copies, the nearest 3.8 Å away, so an atom that moved alone could be far faster. The root mean square of all the frequencies at Γ, with the three acoustic ones as zero, is 107 cm⁻¹."]}, "run_times": {"this_calculation": ["VASP, optB86b-vdW forces in one displaced cell for Γ phonons, 2 runs (2 atoms, 1,024 k-points): 38 to 39 s each on 16 vCPUs (AMD EPYC)."]}}